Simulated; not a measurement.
{"formula": "CaLu2", "space_group": "Fd-3m", "property": "relaxed structure and formation energy", "method": {"name": "r²SCAN", "program": "dft", "known_error": "On alloys and other crystals with few anions or none in our tests, it missed measured formation enthalpies by 0.05 eV per atom and volumes by 1.5% on average. Its competing phases and elements may have used any of our builds. Put on one zero, their energies agreed within 0.13 meV per atom in nine of ten, but about one magnetic run in fifty ended in another state."}, "notes": ["A learned potential took the relaxation's first steps, and DFT finished it. No distortion of lower symmetry was looked for, except any that an order of spins or orbitals brings, so the crystal may be unstable against one.", "The hull is built from a list of measured and predicted phases of these elements, in the same method. Most of those were relaxed by a learned potential and then loosely by DFT, which in a few left the potential's cell as it was.", "The states at the Fermi level are averaged over about 0.1 eV.", "The formation energy is relative to fcc Ca and hcp Lu (ferromagnetic in r²SCAN, unlike the real metal; the moments lower that metal by about 25 meV per Lu atom).", "Our list of phases has no other structure of this formula, so none was compared."], "caution": "Some of these results are doubtful; see the notes after them.", "structure": {"origin_choice": 2, "cell": {"a": 9.404}, "sites": [["Ca", "8a", 0.125, 0.125, 0.125], ["Lu", "16d", 0.5, 0.5, 0.5]], "relaxed_in": "r²SCAN", "before_relaxation": {"source": "a calculated one from the Open Quantum Materials Database", "space_group": "Fd-3m", "origin_choice": 2, "cell": {"a": 9.338}, "sites": [["Ca", "8a", 0.125, 0.125, 0.125], ["Lu", "16d", 0.5, 0.5, 0.5]]}}, "values": {"formation_energy_eV_per_atom": 0.238, "energy_above_hull_meV_per_atom": 238, "cohesive_energy_eV_per_atom": 3.34, "band_gap_eV": 0.0, "states_at_fermi_level_per_eV_per_atom": 1.3, "unenhanced_sommerfeld_coefficient_mJ_per_K2_per_mol_of_atoms": 3.06, "density_g_per_cm3": 6.23, "volume_Å3_per_atom": 34.66, "magnetic_order": "ferromagnetic", "kind_of_order_is_decided_in_this_method": true, "net_moment_μB_per_formula_unit": 0.71, "dimensions_of_bonding": 3, "is_polar": false, "nearest_neighbours_Å": {"Lu–Lu": 3.32, "Ca–Lu": 3.9}, "neighbours": {"Ca": "12 Lu at 3.90 Å and 4 Ca at 4.07 Å", "Lu": "6 Lu at 3.32 Å and 6 Ca at 3.90 Å [icosahedron]"}, "lowest_mixture_of_other_formulas": [{"formula": "Lu", "share_of_atoms": 0.667}, {"formula": "Ca", "share_of_atoms": 0.333}], "energy_above_that_mixture_meV_per_atom": 238}, "notes_on_the_results": {"notes": ["DFT often gives a metal weak moments that the real one lacks, so this one's may not be real."]}, "run_times": {"relaxation_and_ground_state": ["The learned potential PET-MAD, first guess at the structure, which DFT may not use (6 atoms): 9 s on 4 vCPUs (AMD EPYC).", "r²SCAN single point, 9 runs: from 3 s (6 atoms, 6×6×6 k-mesh, light settings) to 58 s (12 atoms, 108 k-points, spin-polarised, light settings) on 4 vCPUs (AMD EPYC), summing to 3.3 min.", "r²SCAN relaxation, 2 runs (6 atoms, 6×6×6 k-mesh): 5 s (4 steps) and 21 s (spin-polarised, 5 steps) on 4 vCPUs (AMD EPYC).", "r²SCAN single point with band energies (6 atoms, 432 k-points, bands at 45 k-points, spin-polarised): 19 s on 4 vCPUs (AMD EPYC).", "Together these used 17 vCPU-minutes."]}}